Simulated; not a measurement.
{"formula": "CaAuGa2Al", "space_group": "Imm2", "property": "Mössbauer parameters", "of": {"nucleus": "197Au"}, "method": {"name": "r²SCAN", "program": "dft", "known_error": "Those of linear gold(I) were 11 to 38% too small, and those of square-planar gold(III) up to 1.9 mm/s off, most of all where the measured one is near zero."}, "notes": ["Spin–orbit coupling is left out, which can move the gradients at and beside Au. In our tests it moved some heavy elements' by next to nothing, and Bi's in Bi₂Se₃ by over half.", "The line was fitted to shifts from −1.47 to +2.45 mm/s, so one outside that range may be further off."], "structure": {"cell": {"a": 4.098, "b": 4.15, "c": 11.541}, "sites": [["Ca", "2a", 0, 0, 0], ["Au", "2a", 0, 0, 0.3881], ["Ga", "2a", 0, 0, 0.6091], ["Ga", "2b", 0, 0.5, 0.2464], ["Al", "2b", 0, 0.5, 0.7503]], "relaxed_in": "r²SCAN", "starting_structure": "a calculated one from the Alexandria database"}, "values": {"sites": {"Au": {"isomer_shift_mm_per_s": null, "quadrupole_splitting_mm_per_s": -1.95, "Vzz_1e21_V_per_m2": -18.4, "asymmetry": 0.03, "Vzz_axis": "along c (towards a neighbouring Ga)"}}}, "ground_state": {"method": "r²SCAN", "program": "dft", "energy_above_hull_meV_per_atom": 0, "magnetic_order": "none"}, "notes_on_the_results": {"notes": ["The parameters are for atoms at rest. Velocities are for the γ ray of 77.3 keV. The splitting has the sign of eQVzz, for the ground level's tabulated quadrupole moment Q of +547 mb (Stone, IAEA, INDC(NDS)-0833, 2021).", "At Au the isomer shift comes out as +4.62 mm/s.", "By Löwdin's projections in the DFT code, Au's d orbitals hold 9.57 electrons, and dxy + dx²−y² − (dxz + dyz)/2 − dz² is +0.02, with z along the axis of Vzz. These counts move charge from anions to cations, so they compare only between sites with like neighbours, and to about 0.03 electron. A positive imbalance makes Vzz more positive, but uneven p orbitals, which aren't counted, often outweigh it.", "The isomer shift is against a source in Pt, from the density at the nucleus by a straight line that is fitted to the measured shifts of 12 sites. It misses those by nearly a fifth of their range, so the shift isn't given as a value."]}, "run_times": {"this_property": ["r²SCAN single point with electric field gradients (5 atoms, 4,000 k-points): 63 s on 4 vCPUs (Intel Xeon).", "r²SCAN single point with electric field gradients on a coarser k-mesh as a check (5 atoms, 1,920 k-points): 66 s on 4 vCPUs (Intel Xeon).", "r²SCAN single point (5 atoms, 864 k-points): 28 s on 4 vCPUs (AMD EPYC).", "Together these used 10 vCPU-minutes."]}}